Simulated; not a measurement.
{"formula": "Cs2RbGe2Br7", "space_group": "C2/m", "property": "point defect", "of": {"defect": "Tm on Ge's site"}, "method": {"name": "r²SCAN+rVV10 supercell at one k-point, searched from several starting structures in PBEsol, corrected for its size, and set against HSE06's band edges, with the 4f electrons of Tm held in the core, as many as Tm³⁺ has", "program": "VASP 6.6.1, with our DFT code for the band edges and the permittivity, and pydefect 0.10.1 for the correction", "known_error": "This sort of defect wasn't checked systematically, but donors' levels deeper than 0.1 eV were 0.4 eV from measured ones on average, and anion vacancies' 0.6 eV; any level at which the 4f shell of Tm gains or loses an electron is missing, and so is any charge that needs one; formation energies were 0.5 eV off for Schottky and Frenkel pairs, nearly all in halides, and a like calculation of neutral oxygen vacancies was 0.8 eV off."}, "notes": ["Charges from +1 to −1 were calculated, in a supercell of 48 atoms whose images lie 11.0 Å apart. There, at one mean-value k-point, away from Γ, VASP relaxed eleven defect structures with PBEsol, and then, with r²SCAN+rVV10, the best at each charge that the defect held. A relaxation stops, often at its first step in the second functional, once it is predicted to gain under 4 meV more in the first or 8 meV in the second, and that gain is counted. One that runs out of steps may have up to 50 meV left. The size correction (after Kumagai and Oba) uses a static permittivity of 19 to 29 by axis.", "Only the nearest neighbours are listed, so longer bonds may be left out.", "The remaining notes are on the crystal's structure and ground state.", "The gap of a halide in r²SCAN+rVV10 is typically 25 to 35% too narrow, by our tests."], "structure": {"cell": {"a": 7.816, "b": 7.761, "c": 14.751, "beta": 104.49}, "sites": [["Cs", "4i", 0.179, 0, 0.3608], ["Rb", "2a", 0, 0, 0], ["Ge", "4i", 0.388, 0, 0.8049], ["Br", "2b", 0, 0.5, 0], ["Br", "4i", 0.3012, 0, 0.611], ["Br", "8j", 0.1673, 0.2425, 0.8144]], "relaxed_in": "r²SCAN+rVV10", "starting_structure": "a calculated one from the Alexandria database"}, "values": {"host_band_gap_eV": 1.77, "stable_charges": [1, 0], "transition_levels": [{"charges": "+1/0", "above_valence_band_eV": 1.75, "below_conduction_band_eV": 0.02}], "formation_energy_with_fermi_level_at_valence_band_top_eV": {"+1": 0.32, "0": 2.07, "-1": 4.35}, "formation_energy_with_fermi_level_in_mid_gap_eV": 1.2, "growth_for_these_energies": {"chemical_potentials_from_elements_at_0_K_eV": {"Tm": -6.04, "Ge": 0.0}, "in_equilibrium_with": ["the phases into which the crystal would decompose, in its place", "elemental Ge", "solid CsGeBr₃ from the Materials Project", "solid CsBr from the Materials Project", "solid Cs₃TmBr₆ (structure by analogy)"]}, "unpaired_electrons_outside_4f_shells": {"+1": 0, "0": 1}}, "ground_state": {"method": "r²SCAN+rVV10", "program": "our DFT code", "energy_above_hull_meV_per_atom": 22, "magnetic_order": "none"}, "notes_on_the_results": {"notes": ["Aligned by the mean electrostatic potential, HSE06's valence-band top lies 0.18 eV below r²SCAN+rVV10's, and its conduction-band bottom 0.19 eV above r²SCAN+rVV10's, whose gap is 1.40 eV with the supercell's settings. Unless it is said below, a deep level stays put while those edges move, so its depth changes by that edge's shift.", "At a charge of +1, it has 6 Br at 2.69 to 2.75 Å, where Ge had 6 Br at 2.58 to 2.94 Å. At a charge of 0, with one unpaired electron and 77% of the atoms' spin on one Ge, it has 6 Br at 2.67 to 2.77 Å, where Ge had 6 Br at 2.58 to 2.94 Å, and one Ge atom has moved 1.0 Å off its site.", "At a charge of −1 it or the atoms near it can rearrange, but the best such structure that was found misses being stable by 0.52 eV where it comes nearest: it has 6 Br at 2.75 to 2.86 Å, where Ge had 6 Br at 2.58 to 2.94 Å, and lies 0.4 Å off the site, and one Br atom has moved 1.7 Å off its site.", "By these energies the crystal can't form from Br₂ at 1000 K and 1 bar (−1.08 eV for Br), so, of the growths that its competing phases allow, the one that needs the least of that gas is taken, whether or not it is the best. The competing phases have Tm only as trivalent, so a real phase with another valence could raise the defect's least cost. These energies put the crystal 23 meV per atom above its competing phases of other formulas, which is within the functional's error, so it is taken as level with them, which narrows the chemical potentials' range or fixes them.", "The 4f electrons of Tm are held in the core, so any band edge, level or trapping that they would bring is left out. At a charge of −1 the extra electrons spread widely from each of the search's usual starting structures that settled in PBEsol, whose conduction band lies too low. So four distorted starting structures were relaxed again at a k-point where that band lies 0.74 eV higher. The lowest structure that kept those electrons localised was relaxed in r²SCAN+rVV10 at the usual k-point, and kept them there too."]}, "run_times": {"this_property": ["Our DFT code, r²SCAN single point, 2 runs (12 atoms): 13 s (24 k-points) and 27 s (96 k-points) on 4 vCPUs (Intel Xeon).", "Our DFT code, r²SCAN single point with band energies (12 atoms, 24 k-points, bands at 78 k-points): 15 s on 16 vCPUs (Intel Xeon).", "Our DFT code, r²SCAN single point with band energies, 3 runs (12 atoms): from 19 s (48 k-points, bands at 4 k-points) to 24 s (24 k-points, bands at 30 k-points) on 4 vCPUs (Intel Xeon), summing to 66 s.", "Our DFT code, HSE06 single point (12 atoms, 48 k-points): 2.2 min on 32 vCPUs (Intel Xeon).", "Our DFT code, r²SCAN DFPT Γ-point phonons, permittivity and Born charges with their ground state (12 atoms, 72 k-points, 432-point k-mesh for the density and further k-points of its own for the field's response): 6.2 min on 16 vCPUs (Intel Xeon).", "Our DFT code, r²SCAN DFPT Γ-point phonons with their ground state (12 atoms, 243 k-points): 2.9 min on 16 vCPUs (Intel Xeon).", "pydefect, finite-size charge corrections, 16 runs: 2 to 4 s each on 4 vCPUs (AMD EPYC), summing to 42 s.", "Its runs, timed or not, include those on the perfect crystal, and any on an element, but not those behind its hull of competing phases."]}}